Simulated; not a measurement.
{"material": "amorphous La₀.₇Nb₀.₃O₁.₈ on monolayer MoS₂", "family": "amorphous insulators on monolayer channels", "design": {"channel": "MoS2", "host": "La", "guest": "Nb", "share": 0.3, "nitrogen": 0}, "what": "one periodic stack of amorphous La₀.₇Nb₀.₃O₁.₈ and monolayer MoS₂, with two interfaces", "formula": "La25Mo12Nb11H8O69S24", "method": "A stack is periodic, with one perfect trigonal prismatic sheet of 12 formula units between the two faces of a film of the insulator. The film was melted and quenched alone by the learned potential PET-MAD, with every mass set to 25 u, and four hydrogens on each face, which extra anions balance (two H₂O in an oxide). Restraints kept it within 21 Å, the anions apart, and each hydrogen on an anion near its face. That potential, with D3's dispersion, laid the sheet on the film and set the stack's height. Then r²SCAN+rVV10 relaxed its atoms for up to about eight steps at Γ, and r²SCAN at one other k-point lined up the sheet and the film's middle by the potentials at their atoms. The insulator's edges are medians over 6 cells of the glass alone, which PET-MAD quenched and r²SCAN relaxed. They are from PBE0 with 1/ε∞ of exact exchange, in one snapshot of PET-MAD's zero-point and 300 K vibrations. The sheet is cut from the 2H crystal, as r²SCAN+rVV10 relaxes that. Its edges are the free sheet's in HSE06, each moved as spin–orbit coupling moves r²SCAN's. The code is our DFT code, but for the crystal, the spin–orbit shifts and the glass's ε∞, which are VASP's.", "check_against_measurements": {"summary": "This method failed its check, against 20 barriers for holes by photoemission on MoS₂ and WS₂ of one or more layers. A change of insulator was 1.31 eV off (root mean square), where 0.5 was allowed and predicting no change gives 1.28. The values were 1.0 eV off, and the worst, one each of TiO₂ and ZnO, 2.5 eV. Three changes of channel on silica were 0.95 eV off, against 0.57. Six conduction edges by internal photoemission were from 0.4 eV too low to 1.4 eV too high. These figures are from before hydrogen was tethered to the anions in the melt. The channel's gap, which the barrier for electrons subtracts, is unchecked, as are the density, the permittivity and the bonds.", "properties": {}}, "caveats": ["The barriers rest on the dipoles of the film's faces, which the potential and the assumed amount of hydrogen set, and the standard errors leave that out. The potential feels no long-range field, and nothing keeps a film unpolarised. So a stack's barriers are for the film's middle, between faces whose own can differ by 2 eV. An insulator that is grown on a sheet may meet it quite differently, and its screening of the sheet's gap isn't included.", "A stack has a gap if r²SCAN gives it over 0.3 eV at its one k-point. The others are averaged in, and the mean is unsound if they are the majority.", "By our own rule, a cell is partly crystallised if its cations' strongest Bragg peak is over half a perfect crystal's. Glassy ones have 0.15 to 0.4 of it, and some lie between.", "The hybrid's gaps of these glasses can miss those of real films by about 2 eV either way. Silica's is 9.9 eV against a measured 8.9 (Afanas'ev and Stesmans, 2000).", "The quick quench leaves defects in some films, such as molecules of water, or silicon with under four anions."], "this_stack": {"electron_barrier_ev": 3.178, "hole_barrier_ev": 0.113, "r2scan_gap_at_one_k_point_ev": 1.305}, "mean_of_all_stacks": {"electron_barrier_ev": 3.017, "hole_barrier_ev": 0.274, "percent_with_a_gap": 100.0}, "partly_crystallised": false, "strongest_bragg_peak_of_the_cations": 0.436, "closest_pair_across_without_hydrogen": {"atoms": "S–O", "angstrom": 2.95}, "hydrogens_on_no_anion": 0, "oxygens_with_two_or_more_hydrogens": 1, "quench_ps": 13.8, "structure_from_learned_potential": {"lattice_angstrom": [[11.0, 0.0, 0.0], [-5.5, 9.526, 0.0], [0.0, 0.0, 24.844]], "sites_fractional": [["Mo", 0.1577, 0.6558, 0.0641], ["S", 0.8265, 0.3236, 0.9999], ["S", 0.8252, 0.3239, 0.1255], ["Mo", 0.3237, 0.9912, 0.0637], ["S", 0.9933, 0.6575, 0.0006], ["S", 0.9902, 0.6569, 0.1259], ["Mo", 0.1587, 0.1566, 0.0629], ["S", 0.8268, 0.8254, 0.0003], ["S", 0.8251, 0.824, 0.1249], ["Mo", 0.3239, 0.4883, 0.0628], ["S", 0.9925, 0.1573, 0.0002], ["S", 0.9921, 0.1573, 0.1254], ["Mo", 0.493, 0.8248, 0.0632], ["S", 0.1582, 0.4906, 0.0008], ["S", 0.1577, 0.4891, 0.1262], ["Mo", 0.4907, 0.3231, 0.0625], ["S", 0.1593, 0.9905, 0.0004], ["S", 0.1577, 0.9907, 0.1261], ["Mo", 0.6591, 0.6567, 0.0622], ["S", 0.324, 0.3225, 1.0], ["S", 0.3257, 0.3229, 0.1254], ["Mo", 0.8264, 0.9918, 0.0629], ["S", 0.4914, 0.6571, 0.0001], ["S", 0.4922, 0.657, 0.1243], ["Mo", 0.6593, 0.1573, 0.0624], ["S", 0.3237, 0.8243, 0.0032], ["S", 0.326, 0.8246, 0.1262], ["Mo", 0.826, 0.4892, 0.0624], ["S", 0.4907, 0.1559, 0.0002], ["S", 0.4921, 0.1585, 0.1243], ["Mo", 0.9934, 0.8248, 0.063], ["S", 0.6586, 0.4884, 0.0004], ["S", 0.6597, 0.4902, 0.1243], ["Mo", 0.9917, 0.3232, 0.063], ["S", 0.6591, 0.9895, 0.0002], ["S", 0.6601, 0.9913, 0.1254], ["La", 0.095, 0.458, 0.2884], ["O", 0.6682, 0.6764, 0.7809], ["La", 0.9009, 0.7223, 0.4436], ["Nb", 0.3763, 0.2794, 0.6795], ["O", 0.7468, 0.2987, 0.8596], ["La", 0.8126, 0.6549, 0.2416], ["O", 0.2477, 0.5871, 0.6299], ["O", 0.3803, 0.5116, 0.5006], ["O", 0.0242, 0.6187, 0.6145], ["O", 0.9416, 0.0346, 0.3766], ["O", 0.122, 0.3135, 0.4392], ["O", 0.7208, 0.6305, 0.8851], ["O", 0.3791, 0.1127, 0.7013], ["O", 0.2771, 0.3875, 0.6841], ["O", 0.6748, 0.5159, 0.3177], ["O", 0.2543, 0.8162, 0.6738], ["O", 0.1464, 0.7856, 0.8228], ["Nb", 0.871, 0.1565, 0.3557], ["O", 0.6581, 0.0092, 0.8647], ["O", 0.4146, 0.6698, 0.8134], ["O", 0.0591, 0.3958, 0.5498], ["O", 0.5465, 0.7934, 0.5366], ["O", 0.0027, 0.232, 0.2991], ["O", 0.7575, 0.8314, 0.4634], ["O", 0.8027, 0.487, 0.4259], ["O", 0.6577, 0.5767, 0.4983], ["Nb", 0.2912, 0.4692, 0.4246], ["O", 0.9691, 0.8677, 0.2615], ["La", 0.9329, 0.4031, 0.7907], ["La", 0.799, 0.5438, 0.5701], ["O", 0.8689, 0.0927, 0.6585], ["O", 0.37, 0.4067, 0.8656], ["O", 0.4551, 0.3578, 0.6145], ["O", 0.7433, 0.3147, 0.5204], ["La", 0.2462, 0.3744, 0.5826], ["O", 0.4788, 0.1721, 0.833], ["Nb", 0.2044, 0.2584, 0.8393], ["O", 0.9999, 0.3992, 0.6933], ["O", 0.9847, 0.6279, 0.5065], ["O", 0.3753, 0.7913, 0.889], ["La", 0.6244, 0.0619, 0.5073], ["O", 0.2936, 0.8555, 0.4799], ["O", 0.2759, 0.4952, 0.3494], ["La", 0.9674, 0.0785, 0.4741], ["La", 0.7511, 0.5591, 0.702], ["O", 0.8944, 0.4975, 0.2751], ["La", 0.6001, 0.7743, 0.8705], ["O", 0.3229, 0.1444, 0.3145], ["O", 0.1791, 0.143, 0.6501], ["O", 0.1676, 0.0892, 0.8645], ["Nb", 0.5729, 0.6937, 0.4839], ["La", 0.0867, 0.8857, 0.6571], ["O", 0.7192, 0.1764, 0.7589], ["O", 0.8239, 0.1617, 0.4343], ["La", 0.5837, 0.4198, 0.8314], ["Nb", 0.6014, 0.0974, 0.8176], ["La", 0.1957, 0.6762, 0.5508], ["La", 0.5694, 0.3501, 0.453], ["O", 0.8309, 0.7389, 0.627], ["O", 0.7988, 0.5121, 0.789], ["O", 0.1949, 0.9095, 0.5672], ["O", 0.1123, 0.5278, 0.8581], ["O", 0.0347, 0.9486, 0.7426], ["O", 0.2027, 0.6065, 0.7527], ["Nb", 0.8086, 0.4733, 0.3455], ["O", 0.8279, 0.0695, 0.5424], ["O", 0.4464, 0.944, 0.7813], ["O", 0.8464, 0.915, 0.8581], ["O", 0.5834, 0.1284, 0.2384], ["O", 0.7056, 0.0664, 0.3208], ["O", 0.468, 0.6951, 0.4221], ["La", 0.4913, 0.0727, 0.3329], ["O", 0.1078, 0.9521, 0.4502], ["La", 0.9523, 0.4044, 0.4646], ["O", 0.6133, 0.0557, 0.6025], ["La", 0.4198, 0.398, 0.3062], ["La", 0.9058, 0.7718, 0.8099], ["O", 0.5569, 0.8025, 0.6777], ["O", 0.2075, 0.5957, 0.4445], ["O", 0.2647, 0.4219, 0.2435], ["La", 0.2679, 0.016, 0.7892], ["O", 0.1932, 0.156, 0.5265], ["La", 0.8465, 0.2674, 0.613], ["O", 0.4202, 0.406, 0.4052], ["La", 0.0911, 0.9643, 0.3309], ["La", 0.0444, 0.1793, 0.7175], ["O", 0.6267, 0.2893, 0.3669], ["Nb", 0.3454, 0.7955, 0.4187], ["La", 0.4417, 0.6074, 0.7298], ["O", 0.9959, 0.6653, 0.7147], ["O", 0.5663, 0.5712, 0.2386], ["O", 0.7442, 0.4003, 0.6417], ["O", 0.936, 0.6804, 0.3561], ["Nb", 0.2423, 0.0223, 0.5074], ["Nb", 0.2466, 0.6854, 0.8274], ["O", 0.5144, 0.4137, 0.7299], ["O", 0.0415, 0.2571, 0.8126], ["O", 0.2766, 0.8353, 0.358], ["La", 0.4934, 0.9784, 0.6826], ["O", 0.9237, 0.3711, 0.3621], ["O", 0.2621, 0.2326, 0.7719], ["O", 0.4344, 0.132, 0.4922], ["O", 0.5175, 0.9616, 0.4164], ["La", 0.7301, 0.8919, 0.6138], ["Nb", 0.1193, 0.6036, 0.6797], ["H", 0.2526, 0.3829, 0.2079], ["H", 0.6653, 0.121, 0.2339], ["H", 0.5528, 0.1404, 0.2026], ["H", 0.5105, 0.5855, 0.2122], ["H", 0.8816, 0.0146, 0.8567], ["H", 0.764, 0.2824, 0.8962], ["H", 0.7496, 0.6254, 0.9213], ["H", 0.3509, 0.8358, 0.917]]}, "structure_after_r2scan": {"lattice_angstrom": [[11.0, 0.0, 0.0], [-5.5, 9.526, 0.0], [0.0, 0.0, 24.844]], "sites_fractional": [["Mo", 0.0959, 0.6131, 0.0601], ["S", 0.7627, 0.2802, 0.997], ["S", 0.7621, 0.2801, 0.1221], ["Mo", 0.2614, 0.9466, 0.059], ["S", 0.9302, 0.6135, 0.9969], ["S", 0.9284, 0.6139, 0.1224], ["Mo", 0.0955, 0.113, 0.0585], ["S", 0.7627, 0.7816, 0.9968], ["S", 0.7627, 0.7802, 0.1221], ["Mo", 0.2627, 0.4474, 0.0588], ["S", 0.9289, 0.1141, 0.9959], ["S", 0.9302, 0.1136, 0.1223], ["Mo", 0.4289, 0.7803, 0.0592], ["S", 0.0955, 0.4471, 0.9964], ["S", 0.0967, 0.4465, 0.1225], ["Mo", 0.4294, 0.2805, 0.0582], ["S", 0.0955, 0.9467, 0.9953], ["S", 0.0961, 0.9478, 0.1219], ["Mo", 0.5955, 0.6132, 0.0591], ["S", 0.262, 0.2808, 0.9956], ["S", 0.2627, 0.2796, 0.1209], ["Mo", 0.763, 0.9479, 0.0595], ["S", 0.4295, 0.6147, 0.9958], ["S", 0.4292, 0.6136, 0.1217], ["Mo", 0.5952, 0.1129, 0.0591], ["S", 0.2601, 0.7784, 0.997], ["S", 0.2628, 0.781, 0.1225], ["Mo", 0.7615, 0.4469, 0.0593], ["S", 0.4287, 0.1125, 0.9955], ["S", 0.4284, 0.1143, 0.1213], ["Mo", 0.9302, 0.7814, 0.0591], ["S", 0.5959, 0.447, 0.9957], ["S", 0.5947, 0.4464, 0.122], ["Mo", 0.9298, 0.2802, 0.0596], ["S", 0.596, 0.9466, 0.9964], ["S", 0.5957, 0.9466, 0.1219], ["La", 0.1039, 0.4496, 0.2933], ["O", 0.686, 0.6881, 0.7887], ["La", 0.9069, 0.7341, 0.4367], ["Nb", 0.4107, 0.3034, 0.6751], ["O", 0.7858, 0.3032, 0.8633], ["La", 0.8376, 0.676, 0.2505], ["O", 0.2511, 0.5834, 0.6311], ["O", 0.3929, 0.5169, 0.5012], ["O", 0.0155, 0.6066, 0.6203], ["O", 0.9101, 0.0086, 0.3812], ["O", 0.1364, 0.3187, 0.4352], ["O", 0.7579, 0.6298, 0.885], ["O", 0.3965, 0.1307, 0.7025], ["O", 0.3104, 0.406, 0.6869], ["O", 0.6675, 0.4615, 0.2987], ["O", 0.2763, 0.8279, 0.6571], ["O", 0.1802, 0.8206, 0.8277], ["Nb", 0.8622, 0.147, 0.3595], ["O", 0.688, 0.0112, 0.8626], ["O", 0.4434, 0.6975, 0.8127], ["O", 0.0715, 0.4096, 0.5478], ["O", 0.5613, 0.7991, 0.5422], ["O", 0.0226, 0.2133, 0.3117], ["O", 0.7765, 0.8415, 0.4737], ["O", 0.8202, 0.4977, 0.4203], ["O", 0.6706, 0.5812, 0.4951], ["Nb", 0.3055, 0.4799, 0.4263], ["O", 0.9975, 0.8964, 0.2559], ["La", 0.9669, 0.4192, 0.7975], ["La", 0.8045, 0.5537, 0.5682], ["O", 0.9127, 0.119, 0.6595], ["O", 0.4237, 0.4621, 0.8747], ["O", 0.473, 0.3733, 0.6075], ["O", 0.7509, 0.3268, 0.5173], ["La", 0.2572, 0.3803, 0.5814], ["O", 0.5192, 0.1946, 0.8393], ["Nb", 0.2561, 0.3122, 0.8476], ["O", 0.0115, 0.4264, 0.7005], ["O", 0.9875, 0.6362, 0.5051], ["O", 0.4081, 0.8171, 0.8938], ["La", 0.6335, 0.0738, 0.5114], ["O", 0.3083, 0.8666, 0.4839], ["O", 0.2927, 0.5158, 0.3505], ["La", 0.9761, 0.0871, 0.4765], ["La", 0.8005, 0.5582, 0.6954], ["O", 0.9293, 0.5156, 0.2778], ["La", 0.6306, 0.7735, 0.8698], ["O", 0.3373, 0.1703, 0.3156], ["O", 0.2096, 0.1681, 0.6485], ["O", 0.2182, 0.1457, 0.8755], ["Nb", 0.5863, 0.7029, 0.4876], ["La", 0.1153, 0.9152, 0.6584], ["O", 0.7474, 0.1918, 0.7615], ["O", 0.8297, 0.1673, 0.4361], ["La", 0.6094, 0.4385, 0.8251], ["Nb", 0.6328, 0.1102, 0.82], ["La", 0.1941, 0.6856, 0.5533], ["La", 0.5811, 0.3548, 0.4542], ["O", 0.8465, 0.7515, 0.6304], ["O", 0.8315, 0.5277, 0.7872], ["O", 0.1774, 0.9098, 0.5646], ["O", 0.1538, 0.5615, 0.8601], ["O", 0.0766, 0.9901, 0.7487], ["O", 0.2332, 0.6445, 0.7528], ["Nb", 0.8079, 0.4622, 0.3425], ["O", 0.8441, 0.0892, 0.5448], ["O", 0.4659, 0.9653, 0.7842], ["O", 0.8858, 0.9151, 0.8666], ["O", 0.5676, 0.0883, 0.2354], ["O", 0.7076, 0.0735, 0.3168], ["O", 0.488, 0.7138, 0.426], ["La", 0.4853, 0.075, 0.3338], ["O", 0.1192, 0.9635, 0.4468], ["La", 0.9629, 0.4144, 0.4639], ["O", 0.6378, 0.0691, 0.6071], ["La", 0.4376, 0.4192, 0.3063], ["La", 0.9375, 0.7821, 0.8061], ["O", 0.5824, 0.825, 0.6813], ["O", 0.2218, 0.6038, 0.4466], ["O", 0.2658, 0.4152, 0.2409], ["La", 0.3016, 0.0559, 0.7967], ["O", 0.1982, 0.1633, 0.5256], ["La", 0.8735, 0.286, 0.6144], ["O", 0.4425, 0.4282, 0.404], ["La", 0.0946, 0.0281, 0.3244], ["La", 0.0825, 0.2031, 0.7218], ["O", 0.6342, 0.2838, 0.3714], ["Nb", 0.3608, 0.807, 0.422], ["La", 0.4787, 0.6279, 0.7309], ["O", 0.0398, 0.7151, 0.7173], ["O", 0.5945, 0.6196, 0.2446], ["O", 0.7391, 0.386, 0.6369], ["O", 0.8829, 0.6739, 0.3455], ["Nb", 0.2464, 0.0281, 0.5061], ["Nb", 0.2829, 0.7213, 0.8284], ["O", 0.5582, 0.4427, 0.722], ["O", 0.0897, 0.2936, 0.8149], ["O", 0.2875, 0.8387, 0.3613], ["La", 0.5092, 0.9924, 0.684], ["O", 0.9207, 0.3614, 0.3593], ["O", 0.3289, 0.2895, 0.7835], ["O", 0.4415, 0.1413, 0.4968], ["O", 0.5286, 0.9782, 0.4175], ["La", 0.7549, 0.9128, 0.6161], ["Nb", 0.1447, 0.6245, 0.6815], ["H", 0.2536, 0.3633, 0.2083], ["H", 0.6512, 0.0892, 0.2498], ["H", 0.595, 0.1505, 0.2048], ["H", 0.5427, 0.6536, 0.2246], ["H", 0.9258, 0.0156, 0.8646], ["H", 0.7976, 0.2827, 0.9], ["H", 0.8017, 0.6208, 0.9171], ["H", 0.4111, 0.8977, 0.9105]]}, "definitions": "The barrier for holes is the channel's valence edge less the insulator's, and that for electrons is the insulator's conduction edge less the channel's. By our own rule, the glass's valence edge passes over one filled level for every 20 anions, which in oxides usually puts it 0.2 to 0.7 eV under the highest, and with nitrogen can put it further. Its conduction edge passes over up to as many empty levels that are spread over fewer than ten atoms.", "run_times": ["r²SCAN and HSE06 on the channel in our DFT code, 2 runs (3 to 12 atoms): 8 to 30 s each on 16 vCPUs (AMD EPYC, Intel Xeon).", "melt, quench and vibrations of the glass with PET-MAD, 6 runs (95 atoms): 1,487 to 1,831 s each on 4 vCPUs (AMD EPYC, Intel Xeon).", "r²SCAN relaxation of the glass in our DFT code, 6 runs (95 atoms): 283 to 873 s each on 16 vCPUs (AMD EPYC, Intel Xeon).", "levels of the glass in our DFT code, once with HSE06 and twice with dielectric-dependent PBE0, 6 runs (95 atoms): 254 to 528 s each on 16 vCPUs (AMD EPYC, Intel Xeon).", "melt and quench of the film with PET-MAD, 16 runs (113 atoms): 694 to 1,954 s each on 4 vCPUs (AMD EPYC, Intel Xeon).", "relaxation of the sheet on the film with PET-MAD and D3, 16 runs (149 atoms): 241 to 1,990 s each on 4 vCPUs (AMD EPYC, Intel Xeon).", "r²SCAN+rVV10 relaxation of the stack in our DFT code, 16 runs (149 atoms): 72 to 165 s each on 16 vCPUs (AMD EPYC)."]}